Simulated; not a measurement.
{"formula": "CrV2Se2S4", "space_group": "Pc", "property": "phonon spectrum", "method": {"name": "harmonic phonons by finite displacements in r²SCAN+rVV10", "program": "The DFT code for the forces and phonopy 4.13 for the interpolation, with our own scripts for the force constants and sums", "known_error": "In our tests on crystals that r²SCAN makes magnetic metals, the highest optical frequency at Γ, without any longitudinal shift, was typically 4% from the measured one and at worst 19% (12 crystals), but it gave a stable ferromagnet (hcp Co) a large imaginary mode in two programs."}, "notes": ["The force constants are from frozen waves at 12 distinct wavevectors, on a superlattice that is at least 11 Å across. The softest waves were calculated again with more k-points.", "The electrons are smeared by 0.15 eV, which weakens any anomaly that comes from the Fermi surface.", "The sums over the modes are given whether or not the crystal survives to each temperature, and leave out anharmonicity, thermal expansion, the electrons' part and the spins' part.", "The k-points can move a metal's low modes far: in our tests a denser mesh raised one by half in one metal, and made a large imaginary one real in another.", "An instability that the Fermi surface causes between the calculated wavevectors could be missed, as could a weak one to a uniform strain.", "The Debye temperature is that of a Debye spectrum with the same mean frequency, and can lie far from the usual one, which rests on the sound waves.", "The dispersion's lines are in the reciprocal axes of the conventional cell, and run from Γ up to the wave that doubles the primitive cell. A point with * is interpolated, which is least sure for the lowest branches, and can make a real mode imaginary.", "Wavevectors q are in the reciprocal axes of the conventional cell.", "The remaining notes are on the crystal's structure and ground state.", "Without a U, r²SCAN+rVV10 can turn an insulating sulfide or selenide with moments into a metal, as r²SCAN did GaV₄S₈ in our tests, though most such metals had no gap in HSE06 either.", "r²SCAN+rVV10 can give a metal moments that are too large, or that the real one lacks, and can choose the wrong order."], "caution": "Some of these results are doubtful; see the notes after them.", "values": {"has_imaginary_modes": null, "highest_frequency_cm-1": 420, "optical_frequencies_at_gamma_cm-1": [23, 23, 26, 27, 45, 54, 116, 132, 140, 141, 143, 153, 155, 159, 164, 166, 172, 174, 188, 197, 198, 206, 208, 208, 210, 252, 254, 283, 283, 288, 293, 296, 301, 302, 304, 311, 312, 327, 335, 336, 351, 362, 362, 365, 366, 382, 386, 392, 392, 411, 420], "frequencies_at_zone_boundary_cm-1": {"q = (1/2, 0, 0)": [12, 12, 16, 16, 25, 29, 29, 30, 58, 116, 132, 140, 141, 143, 154, 155, 159, 163, 166, 172, 174, 188, 197, 198, 206, 208, 208, 210, 252, 254, 283, 283, 288, 292, 296, 301, 301, 304, 311, 312, 327, 335, 336, 351, 362, 362, 365, 366, 382, 387, 392, 392, 413, 420], "q = (0, 0, 1/2)": [69, 69, 80, 80, 86, 86, 90, 90, 116, 116, 118, 118, 126, 126, 151, 151, 174, 174, 176, 176, 178, 178, 192, 192, 230, 230, 232, 232, 264, 264, 266, 266, 291, 291, 302, 302, 304, 304, 306, 306, 333, 333, 336, 336, 336, 336, 372, 372, 378, 378, 389, 389, 392, 392], "q = (1/2, 0, 1/2)": [69, 69, 80, 80, 86, 86, 90, 90, 116, 116, 118, 118, 126, 126, 151, 151, 174, 174, 176, 176, 178, 178, 192, 192, 230, 230, 232, 232, 264, 264, 266, 266, 291, 291, 302, 302, 304, 304, 306, 306, 333, 333, 336, 336, 336, 336, 372, 372, 378, 378, 389, 389, 392, 392], "q = (0, 1/2, 1/2)": [115, 115, 137, 137, 142, 142, 156, 156, 157, 157, 158, 158, 170, 170, 172, 172, 187, 187, 198, 198, 225, 225, 228, 228, 250, 250, 251, 251, 285, 285, 288, 288, 290, 290, 302, 302, 313, 313, 314, 314, 316, 316, 317, 317, 318, 318, 336, 336, 337, 337, 405, 405, 406, 406], "q = (1/2, 1/2, 1/2)": [115, 115, 137, 137, 142, 142, 155, 155, 157, 157, 158, 158, 170, 170, 172, 172, 187, 187, 198, 198, 225, 225, 228, 228, 250, 250, 251, 251, 285, 285, 288, 288, 290, 290, 302, 302, 313, 313, 314, 314, 316, 316, 317, 317, 318, 318, 336, 336, 337, 337, 405, 405, 406, 406], "q = (0, 1/2, 0)": [119, 121, 124, 124, 131, 144, 146, 146, 151, 152, 170, 171, 183, 188, 188, 194, 201, 203, 203, 204, 214, 217, 222, 225, 267, 270, 270, 272, 280, 286, 286, 289, 289, 290, 292, 294, 300, 302, 302, 306, 307, 311, 312, 313, 326, 326, 329, 331, 340, 341, 393, 394, 398, 400], "q = (1/2, 1/2, 0)": [119, 121, 124, 124, 131, 144, 145, 146, 151, 152, 170, 171, 183, 188, 188, 194, 201, 203, 203, 204, 214, 217, 222, 225, 267, 270, 270, 272, 280, 286, 286, 289, 289, 290, 292, 294, 300, 302, 302, 306, 307, 311, 312, 313, 326, 326, 329, 330, 340, 341, 393, 394, 398, 400]}, "dispersion_cm-1": {"(ζ, 0, 0)": {"ζ = 0": [0, 0, 0, 23, 23, 26, 27, 45, 54, 116, 132, 140, 141, 143, 153, 155, 159, 164, 166, 172, 174, 188, 197, 198, 206, 208, 208, 210, 252, 254, 283, 283, 288, 293, 296, 301, 301, 304, 311, 312, 327, 335, 336, 351, 362, 362, 365, 366, 382, 386, 392, 392, 411, 420], "ζ = 1/4*": [7, 7, 14, 20, 20, 28, 28, 39, 57, 116, 132, 140, 141, 143, 154, 155, 159, 163, 166, 172, 174, 188, 197, 198, 206, 208, 208, 210, 252, 254, 283, 283, 288, 293, 296, 301, 301, 304, 311, 312, 327, 335, 336, 351, 362, 362, 365, 366, 382, 386, 391, 392, 412, 420], "ζ = 1/2": [12, 12, 16, 16, 25, 29, 29, 30, 58, 116, 132, 140, 141, 143, 154, 155, 159, 163, 166, 172, 174, 188, 197, 198, 206, 208, 208, 210, 252, 254, 283, 283, 288, 292, 296, 301, 301, 304, 311, 312, 327, 335, 336, 351, 362, 362, 365, 366, 382, 387, 392, 392, 413, 420]}, "(0, ζ, 0)": {"ζ = 0": [0, 0, 0, 23, 23, 26, 27, 45, 54, 116, 132, 140, 141, 143, 153, 155, 159, 164, 166, 172, 174, 188, 197, 198, 206, 208, 208, 210, 252, 254, 283, 283, 288, 293, 296, 301, 301, 304, 311, 312, 327, 335, 336, 351, 362, 362, 365, 366, 382, 386, 392, 392, 411, 420], "ζ = 1/4": [59, 70, 72, 76, 109, 111, 111, 130, 134, 139, 148, 155, 155, 163, 164, 168, 178, 182, 183, 197, 216, 218, 224, 225, 229, 231, 252, 254, 273, 276, 282, 287, 289, 290, 291, 294, 297, 301, 312, 313, 316, 319, 319, 333, 334, 339, 345, 345, 383, 387, 388, 391, 395, 396], "ζ = 1/2": [119, 121, 124, 124, 131, 144, 146, 146, 151, 152, 170, 171, 183, 188, 188, 194, 201, 203, 203, 204, 214, 217, 222, 225, 267, 270, 270, 272, 280, 286, 286, 289, 289, 290, 292, 294, 300, 302, 302, 306, 307, 311, 312, 313, 326, 326, 329, 331, 340, 341, 393, 394, 398, 400]}, "(0, 0, ζ)": {"ζ = 0": [0, 0, 0, 23, 23, 26, 27, 45, 54, 116, 132, 140, 141, 143, 153, 155, 159, 164, 166, 172, 174, 188, 197, 198, 206, 208, 208, 210, 252, 254, 283, 283, 288, 293, 296, 301, 301, 304, 311, 312, 327, 335, 336, 351, 362, 362, 365, 366, 382, 386, 392, 392, 411, 420], "ζ = 1/4*": [30, 44, 45, 56, 62, 65, 72, 103, 104, 106, 110, 132, 134, 144, 146, 152, 156, 158, 159, 182, 185, 188, 192, 197, 214, 217, 228, 228, 246, 248, 286, 286, 289, 295, 296, 301, 303, 305, 306, 314, 320, 341, 345, 347, 349, 349, 352, 353, 385, 389, 391, 392, 401, 409], "ζ = 1/2": [69, 69, 80, 80, 86, 86, 90, 90, 116, 116, 118, 118, 126, 126, 151, 151, 174, 174, 176, 176, 178, 178, 192, 192, 230, 230, 232, 232, 264, 264, 266, 266, 291, 291, 302, 302, 304, 304, 306, 306, 333, 333, 336, 336, 336, 336, 372, 372, 378, 378, 389, 389, 392, 392]}}, "density_of_states": {"bin_width_cm-1": 25, "percent_of_modes": [0, 1, 2, 3, 6, 9, 8, 10, 5, 5, 5, 12, 12, 10, 2, 7, 2]}, "mean_frequency_cm-1": 241, "mean_frequency_by_element_cm-1": {"Cr": 260, "V": 250, "Se": 165, "S": 270}, "debye_temperature_of_the_mean_frequency_K": 463, "widest_gap_cm-1": 0, "zero_point_energy_meV_per_atom": 44.9, "vibrational_free_energy_meV_per_atom": {"50 K": 45, "100 K": 43, "200 K": 30, "298 K": 9, "600 K": -99, "1000 K": -299}, "vibrational_entropy_J_per_K_mol_atoms": {"50 K": 1.6, "100 K": 6.4, "200 K": 17.0, "298 K": 25.3, "600 K": 41.6, "1000 K": 54.1}, "isochoric_heat_capacity_J_per_K_mol_atoms": {"50 K": 3.6, "100 K": 10.9, "200 K": 19.2, "298 K": 22.0, "600 K": 24.2, "1000 K": 24.7}, "isochoric_specific_heat_at_298_K_J_per_g_K": 0.45, "mean_on_site_force_constant_N_per_m": {"Cr": 229, "V": 221, "Se": 146, "S": 152}, "rms_displacement_along_one_axis_at_298_K_Å": null, "rms_displacement_along_one_axis_at_0_K_Å": null, "rms_displacement_by_axis_at_298_K_Å": null}, "structure": {"cell": {"a": 18.586, "b": 3.211, "c": 5.546, "beta": 95.73}, "sites": [["Cr", "2a", 0, 0.2482, 0], ["V", "2a", 0.336, 0.2533, 0.7786], ["V", "2a", 0.6614, 0.2532, 0.2186], ["Se", "2a", 0.0862, 0.2495, 0.3628], ["Se", "2a", 0.9138, 0.2495, 0.3052], ["S", "2a", 0.257, 0.25, 0.0858], ["S", "2a", 0.4152, 0.2498, 0.1385], ["S", "2a", 0.5824, 0.2498, 0.8587], ["S", "2a", 0.7406, 0.2499, 0.9116]], "relaxed_in": "r²SCAN+rVV10", "starting_structure": "a calculated one from the Alexandria database"}, "ground_state": {"method": "r²SCAN+rVV10", "program": "dft", "energy_above_hull_meV_per_atom": 119, "magnetic_order": "antiferromagnetic"}, "notes_on_the_results": {"notes": ["Those differ slightly, which adds to the error of any difference between the runs, and can by itself fail a check.", "The zone's boundary is listed only where a wave doubles the cell. The softest mode there has 59% of its kinetic energy on Se, 20% on Cr and 12% on S, and moves the atoms mostly along c.", "The spectrum has no gap wider than 6 cm⁻¹.", "A mode at Γ or on the zone's boundary is too soft, beside the calculation's noise, to be sure of its frequency or that it's real, so the displacements are unsettled and may be far off, and the sums at 50 to 200 K are less sure than the rest.", "It's calculated as a metal, without LO–TO splitting, so if the real crystal has a gap, the top of each band of modes may be too low.", "The forces are those of its calculated antiferromagnetic order at 0 K.", "The remaining notes are on the crystal's structure and ground state.", "The crystal's structure is within 0.1 Å of space group R3m.", "The crystal's relaxation began in space group P3m1 with 9 atoms in the primitive cell, and didn't keep that symmetry."]}, "run_times": {"this_property": ["r²SCAN+rVV10 single point, 353 runs (spin-polarised): from 78 s (36 atoms, 96 k-points) to 9.2 min (72 atoms, 48 k-points) on 16 vCPUs (AMD EPYC), summing to 32 h.", "r²SCAN+rVV10 single point, 27 runs (72 atoms, 96 k-points, spin-polarised): 5.5 to 9.2 min each on 32 vCPUs (AMD EPYC), summing to 3.0 h.", "r²SCAN+rVV10 single point, 2 runs (72 atoms, 48 k-points, spin-polarised): 73 to 88 min each on 16 vCPUs (AMD EPYC).", "phonopy, phonon spectrum and thermal properties from given force constants (18 atoms): 3 s on 4 vCPUs (AMD EPYC).", "phonopy, phonon density of states from given force constants (18 atoms): 2 s on 4 vCPUs (AMD EPYC).", "phonopy, phonon dispersion from given force constants (18 atoms): 2 s on 4 vCPUs (AMD EPYC).", "Together these used 656 vCPU-hours."]}}